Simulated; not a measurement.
{"formula": "BaMoFeP2", "space_group": "I-4m2", "property": "magnetic moments under pressure", "method": {"name": "r²SCAN, from cells of slightly less and more volume with the shape and atoms relaxed, at 0 K", "program": "dft", "known_error": "In our tests of r²SCAN on three strongly magnetic metals, the net moment's fall with pressure was within 12% of the measured one in two of them, but three times too small in YFe₂, and in 29 crystals whose d ln m/d ln V was 1 or more, another meta-GGA found no magnetic order in half, and typically differed by a factor of two in the rest."}, "notes": ["The remaining notes are on the crystal's structure and ground state.", "r²SCAN puts the magnetic metals Cr, Fe and Co too low in energy beside many of their compounds, so one that has been made can seem unstable, most of all where that element is among its competing phases.", "r²SCAN can give a metal moments that are too large, or that the real one lacks, and can choose the wrong order."], "caution": "The crystal's structure or ground state is in some doubt; see the notes after the results.", "values": {"log_moment_slope_with_log_volume": 0.36, "hydrostatic_bulk_modulus_GPa": 83.7}, "structure": {"cell": {"a": 3.888, "c": 13.28}, "sites": [["Ba", "2a", 0, 0, 0], ["Mo", "2c", 0, 0.5, 0.25], ["Fe", "2d", 0, 0.5, 0.75], ["P", "4e", 0, 0, 0.3537]], "relaxed_in": "r²SCAN", "starting_structure": "a calculated one from the Alexandria database"}, "ground_state": {"method": "r²SCAN", "program": "dft", "energy_above_hull_meV_per_atom": 7, "magnetic_order": "ferromagnetic", "kind_of_order_is_decided_in_this_method": false}, "notes_on_the_results": {"notes": ["With 2% less and more volume (steps of 0.02 in ln V), and the shape and atoms relaxed, in the same magnetic order, the pressure changes by +1.75 and −1.60 GPa, which is a bulk modulus of 83.7 GPa. Each 1% of volume changes a by 0.30% and c by 0.41%.", "The integral of the spin density's size, which is 0.62 μB per atom, changes by −0.72% when squeezed and by +0.71% when stretched, so d ln m/d ln V is 0.36. The net moment changes by −0.009 and +0.010 μB per formula unit.", "The remaining notes are on the crystal's structure and ground state.", "The magnetic order is undecided, since the lowest states are too close to rank with confidence."]}, "run_times": {"this_property": ["r²SCAN relaxation in a fixed cell, 5 runs (5 atoms, 972 k-points, spin-polarised): from 15 s (1 step) to 39 s (3 steps) on 16 vCPUs (Intel Xeon), summing to 2.2 min."]}}